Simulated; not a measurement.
{"formula": "Mn3Pd5", "space_group": "P4/mmm", "property": "relaxed structure and formation energy", "method": {"name": "r²SCAN", "program": "dft", "known_error": "On magnetic metals in our tests, it missed measured formation enthalpies by 0.08 eV per atom and volumes by 2% on average. Its competing phases and elements may have used any of our builds. Put on one zero, their energies agreed within 0.13 meV per atom in nine of ten, but about one magnetic run in fifty ended in another state."}, "notes": ["A learned potential took the relaxation's first steps, and DFT finished it. No distortion of lower symmetry was looked for, except any that an order of spins or orbitals brings, so the crystal may be unstable against one.", "The hull is built from a list of measured and predicted phases of these elements, in the same method. Most of those were relaxed by a learned potential and then loosely by DFT, which in a few left the potential's cell as it was.", "In our tests the cohesive energies of 22 transition metals missed by 0.4 eV per atom on average, and a compound carries its elements' errors in proportion.", "The states at the Fermi level are averaged over about 0.1 eV.", "A label such as Mn1 counts that element's sites, in the structure's order.", "r²SCAN can give a metal moments that are too large, or that the real one lacks, and can choose the wrong order.", "r²SCAN's large moments on Mn made several metals' volumes over 5% too large in our tests."], "caution": "Some of these results are doubtful; see the notes after them.", "values": {"formation_energy_eV_per_atom": -0.461, "energy_above_hull_meV_per_atom": 20, "cohesive_energy_eV_per_atom": 4.23, "band_gap_eV": 0.0, "states_at_fermi_level_per_eV_per_atom": 0.25, "unenhanced_sommerfeld_coefficient_mJ_per_K2_per_mol_of_atoms": 0.6, "density_g_per_cm3": 9.8, "volume_Å3_per_atom": 14.76, "magnetic_order": "antiferromagnetic", "kind_of_order_is_decided_in_this_method": true, "net_moment_μB_per_formula_unit": 0.0, "dimensions_of_bonding": 3, "is_polar": false, "nearest_neighbours_Å": {"Mn–Pd": 2.66}, "neighbours": {"Mn1": "8 Pd at 2.67 Å and 4 Mn at 2.84 Å [cuboctahedron]", "Mn2": "8 Pd (4 at 2.66 and 4 at 2.72 Å) and 4 Mn at 2.84 Å [cuboctahedron]", "Pd1": "8 Mn at 2.72 Å and 4 Pd at 2.84 Å [cuboctahedron]", "Pd2": "4 Mn at 2.66 Å and 8 Pd (4 at 2.83 and 4 at 2.84 Å) [cuboctahedron]", "Pd3": "4 Mn at 2.67 Å and 8 Pd (4 at 2.83 and 4 at 2.84 Å) [cuboctahedron]"}, "lowest_mixture_of_other_formulas": [{"formula": "MnPd2", "space_group": "Pnma", "share_of_atoms": 0.6, "formation_energy_eV_per_atom": -0.454, "structure_is_from": "the Materials Project"}, {"formula": "Mn7Pd9", "space_group": "I4/mmm", "share_of_atoms": 0.4, "formation_energy_eV_per_atom": -0.521, "structure_is_from": "the Materials Project"}], "energy_above_that_mixture_meV_per_atom": 20}, "structure": {"cell": {"a": 2.844, "c": 14.604}, "sites": [["Mn", "1a", 0, 0, 0], ["Mn", "2h", 0.5, 0.5, 0.375], ["Pd", "1b", 0, 0, 0.5], ["Pd", "2g", 0, 0, 0.2563], ["Pd", "2h", 0.5, 0.5, 0.1202]], "relaxed_in": "r²SCAN", "before_relaxation": {"source": "a calculated one from the Alexandria database", "space_group": "P4/mmm", "cell": {"a": 2.964, "c": 13.855}, "sites": [["Mn", "1a", 0, 0, 0], ["Mn", "2h", 0.5, 0.5, 0.3757], ["Pd", "1b", 0, 0, 0.5], ["Pd", "2g", 0, 0, 0.2586], ["Pd", "2h", 0.5, 0.5, 0.1181]]}}, "notes_on_the_results": {"notes": ["The formation energy is relative to antiferromagnetic δ-Mn (lower in r²SCAN than its usual form) and fcc Pd (ferromagnetic in r²SCAN, unlike the real metal; the moments lower that metal by about 10 meV per Pd atom).", "Another structure of this formula, one from the Materials Project in space group Cmmm, lies 18 meV per atom below the crystal. That structure has a formation energy of −0.479 eV per atom and 14.8 Å³ per atom, and is listed with 8 atoms in its primitive cell. On its own mesh of k-points, that structure's gap is zero in r²SCAN. The Materials Project or the COD lists a sample in that space group.", "In its magnetic order, a distortion strains the crystal by up to 0.3%, which is averaged out in the structure that is given.", "Its electrons could fill whole bands, but these overlap the next by at least 1.44 eV."]}, "run_times": {"relaxation_and_ground_state": ["The learned potential PET-OMat, first guess at the structure, which DFT may not use (8 atoms): 7 s on 4 vCPUs (AMD EPYC).", "r²SCAN single point, 17 runs (spin-polarised): from 10 s (8 atoms, 72 k-points) to 49 s (16 atoms, 196 k-points, light settings) on 4 vCPUs (AMD EPYC), summing to 6.5 min.", "r²SCAN single point, 8 runs (16 atoms, spin-polarised): from 13 s (196 k-points, light settings) to 27 s (396 k-points) on 16 vCPUs (AMD EPYC), summing to 2.6 min.", "r²SCAN relaxation, 5 runs (spin-polarised): from 13 s (8 atoms, 324 k-points, 7 steps) to 58 s (16 atoms, 168 k-points, 11 steps) on 16 vCPUs (AMD EPYC), summing to 2.7 min.", "r²SCAN single point with band energies (16 atoms, 396 k-points, bands at 190 k-points, spin-polarised): 51 s on 16 vCPUs (AMD EPYC).", "Together these used 2.1 vCPU-hours."]}}